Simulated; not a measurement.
{"formula": "CaTe2O5", "space_group": "P2_1/c", "property": "point defect", "of": {"defect": "Li on Ca's site"}, "method": {"name": "r²SCAN supercell at one k-point, searched from several starting structures in PBEsol, corrected for its size, and set against HSE06's band edges", "program": "VASP 6.6.1, with our DFT code for the band edges and the permittivity, and pydefect 0.10.1 for the correction", "known_error": "Twenty-four acceptors' levels were 0.26 eV from measured ones on average, and mostly too deep; formation energies were 0.5 eV off for Schottky and Frenkel pairs, nearly all in halides, and a like calculation of neutral oxygen vacancies was 0.8 eV off."}, "notes": ["Charges from +3 to −1 were calculated, in a supercell of 64 atoms whose images lie 11.1 Å apart. There, at one mean-value k-point, away from Γ, VASP relaxed 17 defect structures with PBEsol, and then, with r²SCAN, the best at each charge that the defect held. A relaxation stops, often at its first step in the second functional, once it is predicted to gain under 4 meV more in the first or 8 meV in the second, and that gain is counted. One that runs out of steps may have up to 50 meV left. The size correction (after Kumagai and Oba) uses a static permittivity of 8.5 to 19.4 by axis.", "This Li has no valence electron left to give once the defect's charge is −1, so at +3 the further holes are on the host's atoms. Only the nearest neighbours are listed, so longer bonds may be left out.", "The remaining notes are on the crystal's structure and ground state.", "The gap in r²SCAN is typically 20 to 30% too narrow, by our tests."], "caution": "Some of these results are doubtful; see the notes after them.", "structure": {"cell": {"a": 9.469, "b": 5.735, "c": 11.093, "beta": 114.76}, "sites": [["Ca", "4e", 0.0221, 0.2012, 0.1396], ["Te", "4e", 0.2612, 0.6809, 0.2215], ["Te", "4e", 0.3492, 0.143, 0.4901], ["O", "4e", 0.1171, 0.6428, 0.5866], ["O", "4e", 0.1391, 0.511, 0.2855], ["O", "4e", 0.2043, 0.522, 0.8453], ["O", "4e", 0.2253, 0.0883, 0.5977], ["O", "4e", 0.4779, 0.6066, 0.0909]], "relaxed_in": "r²SCAN", "starting_structure": "a measured one from the Crystallography Open Database"}, "values": {"stable_charges": null, "transition_levels": null, "formation_energy_with_fermi_level_at_valence_band_top_eV": null, "formation_energy_with_fermi_level_in_mid_gap_eV": null}, "ground_state": {"method": "r²SCAN", "program": "our DFT code", "energy_above_hull_meV_per_atom": 0, "magnetic_order": "none"}, "notes_on_the_results": {"notes": ["The band edges are HSE06's, by our DFT code, 4.7 eV apart. Aligned by the mean electrostatic potential, HSE06's valence-band top lies 0.56 eV below r²SCAN's, and its conduction-band bottom 0.28 eV above r²SCAN's, whose gap is 3.87 eV with the supercell's settings. These values leave out spin–orbit coupling, which hardly changes the ground state's gap. Unless it is said below, a deep level stays put while those edges move, so its depth changes by that edge's shift.", "The defect's levels aren't settled, since at a charge of +3 and +1 the whole cell rearranged. Started from the same rearrangement, the perfect supercell gains nothing that matters in PBEsol, so the rearrangement is the defect's own, and reaches too far for this cell.", "The study goes on without counting those runs of the defect, so none of the numbers below is settled. That leaves no calculated state at a charge of +1, though one there may be stable. It may lie far lower, so any formation energy below may be far too high, and any charge beyond those that were calculated is a guess. As the Fermi level rises through the gap, the defect's charge goes from +3 to 0, then −1. (+3/0) isn't settled: at a charge of +2, its electron might trap itself in so polar a crystal, and no distortion that would trap it was calculated. (0/−1) lies 1.16 eV above the valence-band top and 3.55 eV below the conduction-band bottom: its hole traps itself on a pair of O that were 2.75 Å apart. That comes from the closed shell's own orbital, counted from the band edge, which avoids the self-interaction that spreads such a carrier. This level moves with that edge, so HSE06's shift is no part of its depth. A missing state could only deepen the acceptor level.", "At a charge of −1, it has 5 O at 2.05 to 2.65 Å, where Ca had 7 O at 2.30 to 2.73 Å (of which 2 O are now 2.97 to 3.00 Å away), and lies 0.3 Å off the site. At a charge of +3, it has 5 O at 1.96 to 2.33 Å, where Ca had 7 O at 2.30 to 2.73 Å (of which 2 O are now 2.94 to 2.98 Å away), and lies 0.9 Å off the site, and one O atom has moved 2.3 Å off its site, and two O have formed a bond of 1.45 Å. At a charge of 0 the defect has the trapped hole. It is shared by two O, which close from 2.75 to 2.33 Å and hold 63% and 26% of its orbital. Another bond of 2.26 Å, between one O and one Te, shortens by 0.16 Å.", "Formation energy, not settled: 0.55 eV with the Fermi level in mid-gap (0.90 eV at the valence-band top and −1.81 eV at the conduction-band bottom), under the conditions of growth that favour the defect most, with chemical potentials, counted from the elements at 0 K, of −3.14 eV for Li and −6.48 eV for Ca, in equilibrium with solid TeO₂ from the Materials Project, solid CaTe₃O₈ from the Materials Project and solid Li₂Te₂O₅ from the Materials Project. Where the energy is below zero, the defect would form until it had moved the Fermi level.", "At a charge of 0 the defect can capture an electron from the conduction-band bottom, which frees 3.55 eV. Its luminescence isn't settled, since its levels aren't, so these numbers are only for information. The atoms then move, by 4.9 amu^½ Å in mass-weighted distance, and give 1.53 eV to phonons, so the emission peaks at 2.02 eV. Of that relaxation, 0.35 eV is the correction for the cell's size, mostly for the ions' polarisation beyond it. The motion and its forces are only those within the cell. By the forces that set off that motion, the phonons' mean energy is 47 meV, and so the Huang–Rhys factor is 33. That makes the band 0.63 eV wide at half its height in the cold, and 0.75 eV at 300 K. The two states' parabolas cross 0.66 eV up, which is the classical barrier to capture without light. Any error in HSE06's gap passes into these energies.", "At a charge of +3 and +1 at least one starting structure didn't settle, or rearranged the whole cell, and is left out.", "These further numbers aren't settled. A state at a charge of +2 isn't counted, since this method can't put a further, loosely held hole on the same footing as the trapped first one. States at a charge of +3 and +1 aren't counted, since the whole cell rearranged. If they are counted, then by r²SCAN's own states, at +3, +2, +1 and −1, without the trapped one, (+2/+1) lies 1.84 eV inside the valence band, (+3/−1) lies 1.25 eV above the valence-band top, the metastable (+3/+2) lies 0.26 eV below the conduction-band bottom and the uncounted state at a charge of +1 misses being stable by 0.12 eV. A carrier in a wide orbital is counted from its band edge there, and moves with it from r²SCAN to HSE06. The energy of so spread a hole depends on the cell. At its one k-point, the perfect crystal's highest filled level lies 0.05 eV below the valence-band top."]}, "run_times": {"this_property": ["Our DFT code, r²SCAN single point (32 atoms, 16 k-points): 23 s on 4 vCPUs (Intel Xeon 6975P-C).", "Our DFT code, HSE06 single point with band energies (32 atoms, 12 k-points, bands at 1 k-point): 3.1 min on 16 vCPUs (AMD EPYC).", "Our DFT code, r²SCAN single point with band energies (32 atoms, 45 k-points, bands at 4 k-points): 37 s on 16 vCPUs (Intel Xeon).", "Our DFT code, r²SCAN DFPT Γ-point phonons, permittivity and Born charges with their ground state (32 atoms, 16 k-points, further k-points of its own for the field's response): 2.4 min on 16 vCPUs (Intel Xeon).", "pydefect, finite-size charge corrections, 32 runs: 1 to 4 s each on 4 vCPUs (AMD EPYC), summing to 77 s.", "Its runs, timed or not, include those on the perfect crystal, and any on an element, but not those behind its hull of competing phases."]}}